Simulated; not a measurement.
{"material": "amorphous Zr₀.₈Lu₀.₂O₁.₉ on GaN", "family": "amorphous insulators on GaN and silicon carbide", "design": {"channel": "GaN", "host": "Zr", "guest": "Lu", "share": 0.2, "nitrogen": 0}, "what": "one periodic stack of amorphous Zr₀.₈Lu₀.₂O₁.₉ and GaN(0001), with two interfaces", "formula": "Ga120Lu8Zr32H18N120O85", "method": "Quenched from the melt with the learned potential PET-MAD, and partly relaxed in r²SCAN with the channel's inner planes held. The barriers use this stack's line-up, HSE06 edges for the channel, and dielectric-dependent PBE0 edges for the vibrating glass. The channel is two mirrored halves, whose backs are capped with hydrogen and face each other across a gap.", "check_against_measurements": {"summary": "Barriers for holes were compared with 18 photoemission values from three groups, mostly of simple oxides on GaN. A change of insulator within one group's values was 0.63 eV off, against 1.03 eV for predicting no change, but among the metal oxides alone it was hardly better than predicting no change. Barriers for electrons failed the same check (1.6 eV off, no better than no change), and oxynitrides, the interface's own dipole and the other properties are unchecked.", "properties": {"barrier for holes": {"bar": "missed, with an error in a change of 0.63 eV, where 0.5 was allowed and predicting no change gives 1.03", "least_change_taken_as_resolved": "0.65 eV"}}, "failed": {"barrier for electrons": "an error in a change of 1.63 eV, against a bar of 0.50 and 1.60 for predicting no change"}}, "known_limit": "Against 12 measured cases on GaN and SiC, ten of this method's conduction edges were within about 0.8 eV, as often high as low. MgO's was about 3 eV too low, and that of an oxide of Al and Ti 1.5 eV too high. So a change in the barrier for electrons between insulators was no better than predicting none.", "caveats": ["By our own rule, a cell is partly crystallised if its cations' strongest Bragg peak is over half a perfect crystal's. Glassy ones have 0.15 to 0.4 of it, and some lie between.", "The hybrid's gaps of these glasses can miss those of real films by about 2 eV either way. Silica's is 9.9 eV against a measured 8.9 (Afanas'ev and Stesmans, 2000), and MgO's barriers on GaN are 2.3 eV for holes and 0.1 for electrons, against a measured 1.2 and 2.8 (Supardan and colleagues, 2019)."], "against_photoemission": "This very pair wasn't compared. In the check's ZrO₂ on GaN, the insulator's conduction edge over the channel's valence edge is 0.32 eV below one group's measured value, and the barrier for holes is 0.75 eV above one group's measured value. This design may miss by another amount.", "quench_ps": 13.8, "partly_crystallised": false, "strongest_bragg_peak_of_the_cations": 0.229, "barriers_ev": {"electrons": 1.372, "holes": 1.142}, "r2scan_gap_at_one_k_point_ev": 2.313, "largest_force_left_ev_angstrom": 0.058, "structure_from_learned_potential": {"lattice_angstrom": [[9.567, 5.524, 0.0], [-9.567, 5.524, 0.0], [0.0, 0.0, 46.073]], "sites_fractional": [["Ga", 0.9943, 0.499, 0.6082], ["Ga", 0.1598, 0.8282, 0.6079], ["Ga", 0.9919, 0.994, 0.6096], ["Ga", 0.1604, 0.3334, 0.608], ["Ga", 0.3277, 0.6644, 0.6092], ["Ga", 0.3265, 0.1623, 0.6079], ["Ga", 0.4949, 0.4986, 0.6102], ["Ga", 0.6617, 0.8315, 0.6083], ["Ga", 0.4918, 0.9967, 0.6087], ["Ga", 0.6609, 0.3332, 0.6086], ["Ga", 0.825, 0.661, 0.609], ["Ga", 0.8251, 0.1625, 0.609], ["N", 0.1633, 0.6644, 0.5943], ["N", 0.3264, 0.996, 0.5946], ["N", 0.1572, 0.1626, 0.5954], ["N", 0.3303, 0.4995, 0.5949], ["N", 0.495, 0.8318, 0.5954], ["N", 0.4946, 0.3324, 0.5952], ["N", 0.6607, 0.6643, 0.5954], ["N", 0.8281, 0.9981, 0.5951], ["N", 0.6595, 0.1647, 0.5955], ["N", 0.8273, 0.4972, 0.5947], ["N", 0.9928, 0.8285, 0.5952], ["N", 0.9912, 0.3288, 0.5952], ["Ga", 0.1668, 0.6665, 0.5524], ["Ga", 0.3326, 0.9995, 0.5524], ["Ga", 0.1651, 0.166, 0.5528], ["Ga", 0.3336, 0.5004, 0.5527], ["Ga", 0.4992, 0.833, 0.5528], ["Ga", 0.4996, 0.3338, 0.5528], ["Ga", 0.6658, 0.666, 0.5528], ["Ga", 0.8331, 1.0, 0.5527], ["Ga", 0.6659, 0.1666, 0.5528], ["Ga", 0.8327, 0.4998, 0.5525], ["Ga", 0.999, 0.8328, 0.5527], ["Ga", 0.9988, 0.3326, 0.5527], ["N", 0.0, 0.5, 0.5387], ["N", 0.1667, 0.8333, 0.5387], ["N", 0.0, 0.0, 0.5387], ["N", 0.1667, 0.3333, 0.5387], ["N", 0.3333, 0.6667, 0.5387], ["N", 0.3333, 0.1667, 0.5387], ["N", 0.5, 0.5, 0.5387], ["N", 0.6667, 0.8333, 0.5387], ["N", 0.5, 0.0, 0.5387], ["N", 0.6667, 0.3333, 0.5387], ["N", 0.8333, 0.6667, 0.5387], ["N", 0.8333, 0.1667, 0.5387], ["Ga", 0.0, 0.5, 0.4962], ["Ga", 0.1667, 0.8333, 0.4962], ["Ga", 0.0, 0.0, 0.4962], ["Ga", 0.1667, 0.3333, 0.4962], ["Ga", 0.3333, 0.6667, 0.4962], ["Ga", 0.3333, 0.1667, 0.4962], ["Ga", 0.5, 0.5, 0.4962], ["Ga", 0.6667, 0.8333, 0.4962], ["Ga", 0.5, 0.0, 0.4962], ["Ga", 0.6667, 0.3333, 0.4962], ["Ga", 0.8333, 0.6667, 0.4962], ["Ga", 0.8333, 0.1667, 0.4962], ["N", 0.1667, 0.6667, 0.4823], ["N", 0.3333, 1.0, 0.4823], ["N", 0.1667, 0.1667, 0.4823], ["N", 0.3333, 0.5, 0.4823], ["N", 0.5, 0.8333, 0.4823], ["N", 0.5, 0.3333, 0.4823], ["N", 0.6667, 0.6667, 0.4823], ["N", 0.8333, 1.0, 0.4823], ["N", 0.6667, 0.1667, 0.4823], ["N", 0.8333, 0.5, 0.4823], ["N", 0.0, 0.8333, 0.4823], ["N", 1.0, 0.3333, 0.4823], ["Ga", 0.1667, 0.6667, 0.4399], ["Ga", 0.3333, 1.0, 0.4399], ["Ga", 0.1667, 0.1667, 0.4399], ["Ga", 0.3333, 0.5, 0.4399], ["Ga", 0.5, 0.8333, 0.4399], ["Ga", 0.5, 0.3333, 0.4399], ["Ga", 0.6667, 0.6667, 0.4399], ["Ga", 0.8333, 1.0, 0.4399], ["Ga", 0.6667, 0.1667, 0.4399], ["Ga", 0.8333, 0.5, 0.4399], ["Ga", 0.0, 0.8333, 0.4399], ["Ga", 1.0, 0.3333, 0.4399], ["N", 0.0, 0.5, 0.426], ["N", 0.1667, 0.8333, 0.426], ["N", 0.0, 0.0, 0.426], ["N", 0.1667, 0.3333, 0.426], ["N", 0.3333, 0.6667, 0.426], ["N", 0.3333, 0.1667, 0.426], ["N", 0.5, 0.5, 0.426], ["N", 0.6667, 0.8333, 0.426], ["N", 0.5, 0.0, 0.426], ["N", 0.6667, 0.3333, 0.426], ["N", 0.8333, 0.6667, 0.426], ["N", 0.8333, 0.1667, 0.426], ["Ga", 0.0, 0.5, 0.3835], ["Ga", 0.1667, 0.8333, 0.3835], ["Ga", 0.0, 0.0, 0.3835], ["Ga", 0.1667, 0.3333, 0.3835], ["Ga", 0.3333, 0.6667, 0.3835], ["Ga", 0.3333, 0.1667, 0.3835], ["Ga", 0.5, 0.5, 0.3835], ["Ga", 0.6667, 0.8333, 0.3835], ["Ga", 0.5, 0.0, 0.3835], ["Ga", 0.6667, 0.3333, 0.3835], ["Ga", 0.8333, 0.6667, 0.3835], ["Ga", 0.8333, 0.1667, 0.3835], ["N", 0.1667, 0.6667, 0.3696], ["N", 0.3333, 1.0, 0.3696], ["N", 0.1667, 0.1667, 0.3696], ["N", 0.3333, 0.5, 0.3696], ["N", 0.5, 0.8333, 0.3696], ["N", 0.5, 0.3333, 0.3696], ["N", 0.6667, 0.6667, 0.3696], ["N", 0.8333, 1.0, 0.3696], ["N", 0.6667, 0.1667, 0.3696], ["N", 0.8333, 0.5, 0.3696], ["N", 0.0, 0.8333, 0.3696], ["N", 1.0, 0.3333, 0.3696], ["H", 0.3333, 1.0, 0.3475], ["H", 0.1667, 0.1667, 0.3475], ["H", 0.3333, 0.5, 0.3475], ["H", 0.5, 0.8333, 0.3475], ["H", 0.6667, 0.6667, 0.3475], ["H", 0.6667, 0.1667, 0.3475], ["H", 0.8333, 0.5, 0.3475], ["H", 0.0, 0.8333, 0.3475], ["H", 1.0, 0.3333, 0.3475], ["Ga", 0.0068, 0.5026, 0.0006], ["Ga", 0.1686, 0.8347, 0.0009], ["Ga", 0.9972, 0.9989, 0.0023], ["Ga", 0.1671, 0.3338, 0.0004], ["Ga", 0.3355, 0.6654, 0.9976], ["Ga", 0.3371, 0.1699, 0.0009], ["Ga", 0.4983, 0.5003, 0.9988], ["Ga", 0.6663, 0.8339, 0.9968], ["Ga", 0.499, 0.9971, 0.0002], ["Ga", 0.6685, 0.3344, 0.0023], ["Ga", 0.8351, 0.664, 0.0009], ["Ga", 0.8315, 0.1715, 0.9997], ["N", 0.1725, 0.6701, 0.0135], ["N", 0.3331, 0.0011, 0.0143], ["N", 0.1676, 0.1665, 0.0137], ["N", 0.3339, 0.5009, 0.0135], ["N", 0.5, 0.8298, 0.0129], ["N", 0.5019, 0.3375, 0.0145], ["N", 0.6671, 0.667, 0.0121], ["N", 0.8292, 0.0005, 0.0134], ["N", 0.663, 0.1651, 0.0143], ["N", 0.8383, 0.4997, 0.0149], ["N", 0.001, 0.8331, 0.0145], ["N", 0.0024, 0.3355, 0.0144], ["Ga", 0.1682, 0.6671, 0.0561], ["Ga", 0.3336, 0.0002, 0.0565], ["Ga", 0.1672, 0.167, 0.0564], ["Ga", 0.3337, 0.5006, 0.0559], ["Ga", 0.5, 0.8322, 0.0555], ["Ga", 0.5002, 0.3344, 0.0566], ["Ga", 0.6664, 0.667, 0.0554], ["Ga", 0.8316, 0.9996, 0.0559], ["Ga", 0.6662, 0.166, 0.0565], ["Ga", 0.8345, 0.5002, 0.0568], ["Ga", 0.0004, 0.8332, 0.0567], ["Ga", 0.0003, 0.3335, 0.0564], ["N", 0.0, 0.5, 0.0703], ["N", 0.1667, 0.8333, 0.0703], ["N", 0.0, 0.0, 0.0703], ["N", 0.1667, 0.3333, 0.0703], ["N", 0.3333, 0.6667, 0.0703], ["N", 0.3333, 0.1667, 0.0703], ["N", 0.5, 0.5, 0.0703], ["N", 0.6667, 0.8333, 0.0703], ["N", 0.5, 0.0, 0.0703], ["N", 0.6667, 0.3333, 0.0703], ["N", 0.8333, 0.6667, 0.0703], ["N", 0.8333, 0.1667, 0.0703], ["Ga", 0.0, 0.5, 0.1127], ["Ga", 0.1667, 0.8333, 0.1127], ["Ga", 0.0, 0.0, 0.1127], ["Ga", 0.1667, 0.3333, 0.1127], ["Ga", 0.3333, 0.6667, 0.1127], ["Ga", 0.3333, 0.1667, 0.1127], ["Ga", 0.5, 0.5, 0.1127], ["Ga", 0.6667, 0.8333, 0.1127], ["Ga", 0.5, 0.0, 0.1127], ["Ga", 0.6667, 0.3333, 0.1127], ["Ga", 0.8333, 0.6667, 0.1127], ["Ga", 0.8333, 0.1667, 0.1127], ["N", 0.1667, 0.6667, 0.1266], ["N", 0.3333, 1.0, 0.1266], ["N", 0.1667, 0.1667, 0.1266], ["N", 0.3333, 0.5, 0.1266], ["N", 0.5, 0.8333, 0.1266], ["N", 0.5, 0.3333, 0.1266], ["N", 0.6667, 0.6667, 0.1266], ["N", 0.8333, 1.0, 0.1266], ["N", 0.6667, 0.1667, 0.1266], ["N", 0.8333, 0.5, 0.1266], ["N", 0.0, 0.8333, 0.1266], ["N", 1.0, 0.3333, 0.1266], ["Ga", 0.1667, 0.6667, 0.1691], ["Ga", 0.3333, 1.0, 0.1691], ["Ga", 0.1667, 0.1667, 0.1691], ["Ga", 0.3333, 0.5, 0.1691], ["Ga", 0.5, 0.8333, 0.1691], ["Ga", 0.5, 0.3333, 0.1691], ["Ga", 0.6667, 0.6667, 0.1691], ["Ga", 0.8333, 1.0, 0.1691], ["Ga", 0.6667, 0.1667, 0.1691], ["Ga", 0.8333, 0.5, 0.1691], ["Ga", 0.0, 0.8333, 0.1691], ["Ga", 1.0, 0.3333, 0.1691], ["N", 0.0, 0.5, 0.183], ["N", 0.1667, 0.8333, 0.183], ["N", 0.0, 0.0, 0.183], ["N", 0.1667, 0.3333, 0.183], ["N", 0.3333, 0.6667, 0.183], ["N", 0.3333, 0.1667, 0.183], ["N", 0.5, 0.5, 0.183], ["N", 0.6667, 0.8333, 0.183], ["N", 0.5, 0.0, 0.183], ["N", 0.6667, 0.3333, 0.183], ["N", 0.8333, 0.6667, 0.183], ["N", 0.8333, 0.1667, 0.183], ["Ga", 0.0, 0.5, 0.2255], ["Ga", 0.1667, 0.8333, 0.2255], ["Ga", 0.0, 0.0, 0.2255], ["Ga", 0.1667, 0.3333, 0.2255], ["Ga", 0.3333, 0.6667, 0.2255], ["Ga", 0.3333, 0.1667, 0.2255], ["Ga", 0.5, 0.5, 0.2255], ["Ga", 0.6667, 0.8333, 0.2255], ["Ga", 0.5, 0.0, 0.2255], ["Ga", 0.6667, 0.3333, 0.2255], ["Ga", 0.8333, 0.6667, 0.2255], ["Ga", 0.8333, 0.1667, 0.2255], ["N", 0.1667, 0.6667, 0.2394], ["N", 0.3333, 1.0, 0.2394], ["N", 0.1667, 0.1667, 0.2394], ["N", 0.3333, 0.5, 0.2394], ["N", 0.5, 0.8333, 0.2394], ["N", 0.5, 0.3333, 0.2394], ["N", 0.6667, 0.6667, 0.2394], ["N", 0.8333, 1.0, 0.2394], ["N", 0.6667, 0.1667, 0.2394], ["N", 0.8333, 0.5, 0.2394], ["N", 0.0, 0.8333, 0.2394], ["N", 1.0, 0.3333, 0.2394], ["H", 0.3333, 1.0, 0.2615], ["H", 0.1667, 0.1667, 0.2615], ["H", 0.3333, 0.5, 0.2615], ["H", 0.5, 0.8333, 0.2615], ["H", 0.6667, 0.6667, 0.2615], ["H", 0.6667, 0.1667, 0.2615], ["H", 0.8333, 0.5, 0.2615], ["H", 0.0, 0.8333, 0.2615], ["H", 1.0, 0.3333, 0.2615], ["O", 0.328, 0.6693, 0.6499], ["O", 0.494, 0.5, 0.651], ["O", 0.2551, 0.7463, 0.8556], ["O", 0.303, 0.1128, 0.7475], ["O", 0.3045, 0.86, 0.9074], ["Zr", 0.6863, 0.4933, 0.682], ["O", 0.17, 0.1925, 0.7015], ["O", 0.6026, 0.5988, 0.7027], ["O", 0.6493, 0.8255, 0.9567], ["O", 0.6999, 0.4892, 0.9108], ["O", 0.0403, 0.4663, 0.7499], ["Lu", 0.9678, 0.811, 0.7936], ["O", 0.9513, 0.9543, 0.6494], ["O", 0.7828, 0.6554, 0.7743], ["Zr", 0.8702, 0.0502, 0.7826], ["O", 0.3409, 0.1887, 0.8066], ["Zr", 0.3066, 0.8753, 0.6791], ["Zr", 0.3122, 0.006, 0.7874], ["Zr", 0.5234, 0.3519, 0.9352], ["O", 0.8476, 0.1786, 0.8631], ["Zr", 0.6434, 0.1663, 0.6727], ["O", 0.2317, 0.5082, 0.799], ["O", 0.4732, 0.6253, 0.9018], ["O", 0.7006, 0.7744, 0.8671], ["O", 0.0472, 0.2376, 0.8045], ["O", 0.1638, 0.3261, 0.9602], ["O", 0.1712, 0.8407, 0.9592], ["O", 0.6132, 0.5062, 0.8572], ["Zr", 0.4001, 0.9423, 0.863], ["Zr", 0.1993, 0.155, 0.885], ["O", 0.5276, 0.0944, 0.7637], ["O", 0.2765, 0.3429, 0.7613], ["Zr", 0.4767, 0.5823, 0.8581], ["Zr", 0.0212, 0.4135, 0.7946], ["O", 0.3716, 0.334, 0.908], ["O", 0.4696, 0.9733, 0.9612], ["Zr", 0.3615, 0.0209, 0.936], ["O", 0.459, 0.332, 0.7004], ["O", 0.1634, 0.923, 0.6995], ["Lu", 0.6468, 0.1493, 0.8081], ["O", 0.8999, 0.9349, 0.815], ["O", 0.6555, 0.8292, 0.6491], ["O", 0.6611, 0.3332, 0.6497], ["Zr", 0.8066, 0.9809, 0.6759], ["Zr", 0.6232, 0.4878, 0.7898], ["O", 0.7936, 0.0307, 0.9092], ["O", 0.5209, 0.6294, 0.7544], ["O", 0.8426, 0.2044, 0.9612], ["O", 0.1546, 0.6725, 0.7023], ["O", 0.9988, 0.3403, 0.6946], ["Zr", 0.6976, 0.1487, 0.8933], ["Zr", 0.1067, 0.0364, 0.7285], ["Lu", 0.9681, 0.1503, 0.9395], ["Zr", 0.5005, 0.2104, 0.7316], ["O", 0.6943, 0.3223, 0.706], ["Zr", 0.2581, 0.3264, 0.8045], ["O", 0.0084, 0.5092, 0.6472], ["O", 0.4747, 0.7237, 0.8349], ["O", 0.8224, 0.7922, 0.9129], ["Lu", 0.4338, 0.6859, 0.7909], ["O", 0.8619, 0.3489, 0.9061], ["O", 0.3246, 0.5019, 0.697], ["Lu", 0.5493, 0.9304, 0.7323], ["O", 0.3449, 0.7795, 0.76], ["O", 0.9712, 0.1535, 0.7425], ["Lu", 0.7451, 0.7629, 0.7363], ["O", 0.9162, 0.6894, 0.8465], ["O", 0.1609, 0.0165, 0.9173], ["O", 0.0423, 0.6208, 0.7913], ["Lu", 0.0231, 0.3685, 0.8777], ["Zr", 0.2953, 0.4549, 0.9294], ["Zr", 0.8546, 0.4831, 0.9371], ["O", 0.8335, 0.2417, 0.7776], ["O", 0.735, 0.0249, 0.8172], ["Zr", 0.8986, 0.2716, 0.7302], ["O", 0.0289, 0.5319, 0.9599], ["Zr", 0.7863, 0.6482, 0.88], ["O", 0.176, 0.3607, 0.6478], ["O", 0.3741, 0.1835, 0.9611], ["O", 0.9164, 0.9117, 0.703], ["Zr", 0.9787, 0.8004, 0.675], ["O", 0.3155, 0.6371, 0.9565], ["O", 0.148, 0.8202, 0.6484], ["O", 0.4679, 0.0545, 0.7025], ["O", 0.1848, 0.5347, 0.9055], ["O", 0.8588, 0.6423, 0.7036], ["O", 0.0087, 0.4638, 0.8377], ["O", 0.683, 0.3684, 0.9625], ["O", 0.4781, 0.0019, 0.6493], ["Zr", 0.1907, 0.6829, 0.9311], ["O", 0.8661, 0.6636, 0.9617], ["Zr", 0.1396, 0.5077, 0.6743], ["O", 0.1145, 0.2734, 0.9046], ["Zr", 0.3013, 0.3032, 0.6702], ["O", 0.4361, 0.9817, 0.8171], ["O", 0.6864, 0.9089, 0.762], ["Zr", 0.9931, 0.8386, 0.9375], ["O", 0.948, 0.9326, 0.7602], ["O", 0.4202, 0.7985, 0.6979], ["O", 0.4715, 0.5075, 0.8086], ["O", 0.3281, 0.0859, 0.8673], ["O", 0.3141, 0.1643, 0.6471], ["Lu", 0.4853, 0.2789, 0.8465], ["Zr", 0.0841, 0.6778, 0.8345], ["O", 0.7359, 0.1014, 0.7052], ["Zr", 0.6451, 0.8243, 0.9151], ["O", 0.9794, 0.9844, 0.9621], ["Zr", 0.8263, 0.9833, 0.8516], ["O", 0.555, 0.3942, 0.7525], ["O", 0.022, 0.0556, 0.8648], ["O", 0.3128, 0.3514, 0.8513], ["O", 0.4701, 0.4785, 0.958], ["O", 0.6456, 0.3469, 0.8114], ["O", 0.1624, 0.8793, 0.8159], ["O", 0.9914, 0.6659, 0.912], ["O", 0.533, 0.1778, 0.9146], ["O", 0.658, 0.845, 0.7038], ["Zr", 0.4133, 0.4536, 0.7317], ["O", 0.596, 0.1625, 0.8566], ["Zr", 0.1462, 0.6853, 0.7472], ["Zr", 0.4988, 0.6841, 0.6777], ["O", 0.7877, 0.1296, 0.6495], ["O", 0.8133, 0.6437, 0.6494], ["O", 0.1335, 0.8551, 0.7589], ["O", 0.5576, 0.9353, 0.8864]]}, "structure_after_r2scan": {"lattice_angstrom": [[9.567, 5.524, 0.0], [-9.567, 5.524, 0.0], [0.0, 0.0, 46.073]], "sites_fractional": [["Ga", 0.9981, 0.4997, 0.6086], ["Ga", 0.1633, 0.829, 0.6081], ["Ga", 0.9951, 0.9946, 0.6095], ["Ga", 0.1638, 0.334, 0.6083], ["Ga", 0.331, 0.6651, 0.6094], ["Ga", 0.3292, 0.1628, 0.6078], ["Ga", 0.498, 0.4996, 0.6099], ["Ga", 0.6648, 0.8323, 0.6083], ["Ga", 0.495, 0.9976, 0.6086], ["Ga", 0.6641, 0.3339, 0.6088], ["Ga", 0.8287, 0.6619, 0.6095], ["Ga", 0.8286, 0.1631, 0.6088], ["N", 0.1663, 0.6651, 0.5944], ["N", 0.3292, 0.9966, 0.5945], ["N", 0.1601, 0.1635, 0.5953], ["N", 0.3329, 0.5002, 0.5949], ["N", 0.4981, 0.8325, 0.5953], ["N", 0.4977, 0.3331, 0.5952], ["N", 0.6645, 0.6652, 0.5954], ["N", 0.8311, 0.9985, 0.595], ["N", 0.6629, 0.1658, 0.5954], ["N", 0.8308, 0.4981, 0.5949], ["N", 0.996, 0.829, 0.5953], ["N", 0.9948, 0.3298, 0.5953], ["Ga", 0.1671, 0.6666, 0.5525], ["Ga", 0.3328, 0.9995, 0.5524], ["Ga", 0.1653, 0.1662, 0.5529], ["Ga", 0.3338, 0.5005, 0.5528], ["Ga", 0.4995, 0.833, 0.5528], ["Ga", 0.5, 0.3339, 0.5528], ["Ga", 0.6664, 0.6662, 0.5529], ["Ga", 0.8334, 1.0, 0.5527], ["Ga", 0.6663, 0.1668, 0.5528], ["Ga", 0.8332, 0.5, 0.5527], ["Ga", 0.9993, 0.8327, 0.5529], ["Ga", 0.9993, 0.3328, 0.5528], ["N", 0.0, 0.5, 0.5387], ["N", 0.1667, 0.8333, 0.5387], ["N", 0.0, 0.0, 0.5387], ["N", 0.1667, 0.3333, 0.5387], ["N", 0.3333, 0.6667, 0.5387], ["N", 0.3333, 0.1667, 0.5387], ["N", 0.5, 0.5, 0.5387], ["N", 0.6667, 0.8333, 0.5387], ["N", 0.5, 0.0, 0.5387], ["N", 0.6667, 0.3333, 0.5387], ["N", 0.8333, 0.6667, 0.5387], ["N", 0.8333, 0.1667, 0.5387], ["Ga", 0.0, 0.5, 0.4962], ["Ga", 0.1667, 0.8333, 0.4962], ["Ga", 0.0, 0.0, 0.4962], ["Ga", 0.1667, 0.3333, 0.4962], ["Ga", 0.3333, 0.6667, 0.4962], ["Ga", 0.3333, 0.1667, 0.4962], ["Ga", 0.5, 0.5, 0.4962], ["Ga", 0.6667, 0.8333, 0.4962], ["Ga", 0.5, 0.0, 0.4962], ["Ga", 0.6667, 0.3333, 0.4962], ["Ga", 0.8333, 0.6667, 0.4962], ["Ga", 0.8333, 0.1667, 0.4962], ["N", 0.1667, 0.6667, 0.4823], ["N", 0.3333, 1.0, 0.4823], ["N", 0.1667, 0.1667, 0.4823], ["N", 0.3333, 0.5, 0.4823], ["N", 0.5, 0.8333, 0.4823], ["N", 0.5, 0.3333, 0.4823], ["N", 0.6667, 0.6667, 0.4823], ["N", 0.8333, 1.0, 0.4823], ["N", 0.6667, 0.1667, 0.4823], ["N", 0.8333, 0.5, 0.4823], ["N", 0.0, 0.8333, 0.4823], ["N", 1.0, 0.3333, 0.4823], ["Ga", 0.1667, 0.6667, 0.4399], ["Ga", 0.3333, 1.0, 0.4399], ["Ga", 0.1667, 0.1667, 0.4399], ["Ga", 0.3333, 0.5, 0.4399], ["Ga", 0.5, 0.8333, 0.4399], ["Ga", 0.5, 0.3333, 0.4399], ["Ga", 0.6667, 0.6667, 0.4399], ["Ga", 0.8333, 1.0, 0.4399], ["Ga", 0.6667, 0.1667, 0.4399], ["Ga", 0.8333, 0.5, 0.4399], ["Ga", 0.0, 0.8333, 0.4399], ["Ga", 1.0, 0.3333, 0.4399], ["N", 0.0, 0.5, 0.426], ["N", 0.1667, 0.8333, 0.426], ["N", 0.0, 0.0, 0.426], ["N", 0.1667, 0.3333, 0.426], ["N", 0.3333, 0.6667, 0.426], ["N", 0.3333, 0.1667, 0.426], ["N", 0.5, 0.5, 0.426], ["N", 0.6667, 0.8333, 0.426], ["N", 0.5, 0.0, 0.426], ["N", 0.6667, 0.3333, 0.426], ["N", 0.8333, 0.6667, 0.426], ["N", 0.8333, 0.1667, 0.426], ["Ga", 0.0, 0.5, 0.3835], ["Ga", 0.1667, 0.8333, 0.3835], ["Ga", 0.0, 0.0, 0.3835], ["Ga", 0.1667, 0.3333, 0.3835], ["Ga", 0.3333, 0.6667, 0.3835], ["Ga", 0.3333, 0.1667, 0.3835], ["Ga", 0.5, 0.5, 0.3835], ["Ga", 0.6667, 0.8333, 0.3835], ["Ga", 0.5, 0.0, 0.3835], ["Ga", 0.6667, 0.3333, 0.3835], ["Ga", 0.8333, 0.6667, 0.3835], ["Ga", 0.8333, 0.1667, 0.3835], ["N", 0.1667, 0.6667, 0.3696], ["N", 0.3333, 1.0, 0.3696], ["N", 0.1667, 0.1667, 0.3696], ["N", 0.3333, 0.5, 0.3696], ["N", 0.5, 0.8333, 0.3696], ["N", 0.5, 0.3333, 0.3696], ["N", 0.6667, 0.6667, 0.3696], ["N", 0.8333, 1.0, 0.3696], ["N", 0.6667, 0.1667, 0.3696], ["N", 0.8333, 0.5, 0.3696], ["N", 0.0, 0.8333, 0.3696], ["N", 1.0, 0.3333, 0.3696], ["H", 0.3333, 1.0, 0.3475], ["H", 0.1667, 0.1667, 0.3475], ["H", 0.3333, 0.5, 0.3475], ["H", 0.5, 0.8333, 0.3475], ["H", 0.6667, 0.6667, 0.3475], ["H", 0.6667, 0.1667, 0.3475], ["H", 0.8333, 0.5, 0.3475], ["H", 0.0, 0.8333, 0.3475], ["H", 1.0, 0.3333, 0.3475], ["Ga", 0.0089, 0.5043, 0.0008], ["Ga", 0.1708, 0.8362, 0.0007], ["Ga", 0.9992, 0.0001, 0.0023], ["Ga", 0.1693, 0.3355, 0.0003], ["Ga", 0.3373, 0.6666, 0.9976], ["Ga", 0.3396, 0.1711, 0.0007], ["Ga", 0.5002, 0.5017, 0.9988], ["Ga", 0.668, 0.8348, 0.9969], ["Ga", 0.5007, 0.9981, 0.0001], ["Ga", 0.6707, 0.336, 0.0025], ["Ga", 0.8376, 0.6656, 0.0008], ["Ga", 0.8338, 0.1729, 0.9997], ["N", 0.1748, 0.6718, 0.0136], ["N", 0.3353, 0.0025, 0.0143], ["N", 0.17, 0.168, 0.0137], ["N", 0.3359, 0.5023, 0.0135], ["N", 0.5018, 0.831, 0.013], ["N", 0.504, 0.3389, 0.0145], ["N", 0.6693, 0.6681, 0.0122], ["N", 0.8312, 0.0017, 0.0134], ["N", 0.6651, 0.1663, 0.0142], ["N", 0.8405, 0.5013, 0.015], ["N", 0.0034, 0.8347, 0.0145], ["N", 0.0047, 0.337, 0.0145], ["Ga", 0.1685, 0.6675, 0.0561], ["Ga", 0.3337, 0.0004, 0.0564], ["Ga", 0.1675, 0.1673, 0.0563], ["Ga", 0.3338, 0.5009, 0.0559], ["Ga", 0.5001, 0.8323, 0.0555], ["Ga", 0.5004, 0.3346, 0.0565], ["Ga", 0.6666, 0.6671, 0.0553], ["Ga", 0.8317, 0.9998, 0.0559], ["Ga", 0.6663, 0.1661, 0.0564], ["Ga", 0.8348, 0.5005, 0.0568], ["Ga", 0.0007, 0.8333, 0.0567], ["Ga", 0.0006, 0.3338, 0.0564], ["N", 0.0, 0.5, 0.0703], ["N", 0.1667, 0.8333, 0.0703], ["N", 0.0, 0.0, 0.0703], ["N", 0.1667, 0.3333, 0.0703], ["N", 0.3333, 0.6667, 0.0703], ["N", 0.3333, 0.1667, 0.0703], ["N", 0.5, 0.5, 0.0703], ["N", 0.6667, 0.8333, 0.0703], ["N", 0.5, 0.0, 0.0703], ["N", 0.6667, 0.3333, 0.0703], ["N", 0.8333, 0.6667, 0.0703], ["N", 0.8333, 0.1667, 0.0703], ["Ga", 0.0, 0.5, 0.1127], ["Ga", 0.1667, 0.8333, 0.1127], ["Ga", 0.0, 0.0, 0.1127], ["Ga", 0.1667, 0.3333, 0.1127], ["Ga", 0.3333, 0.6667, 0.1127], ["Ga", 0.3333, 0.1667, 0.1127], ["Ga", 0.5, 0.5, 0.1127], ["Ga", 0.6667, 0.8333, 0.1127], ["Ga", 0.5, 0.0, 0.1127], ["Ga", 0.6667, 0.3333, 0.1127], ["Ga", 0.8333, 0.6667, 0.1127], ["Ga", 0.8333, 0.1667, 0.1127], ["N", 0.1667, 0.6667, 0.1266], ["N", 0.3333, 1.0, 0.1266], ["N", 0.1667, 0.1667, 0.1266], ["N", 0.3333, 0.5, 0.1266], ["N", 0.5, 0.8333, 0.1266], ["N", 0.5, 0.3333, 0.1266], ["N", 0.6667, 0.6667, 0.1266], ["N", 0.8333, 1.0, 0.1266], ["N", 0.6667, 0.1667, 0.1266], ["N", 0.8333, 0.5, 0.1266], ["N", 0.0, 0.8333, 0.1266], ["N", 1.0, 0.3333, 0.1266], ["Ga", 0.1667, 0.6667, 0.1691], ["Ga", 0.3333, 1.0, 0.1691], ["Ga", 0.1667, 0.1667, 0.1691], ["Ga", 0.3333, 0.5, 0.1691], ["Ga", 0.5, 0.8333, 0.1691], ["Ga", 0.5, 0.3333, 0.1691], ["Ga", 0.6667, 0.6667, 0.1691], ["Ga", 0.8333, 1.0, 0.1691], ["Ga", 0.6667, 0.1667, 0.1691], ["Ga", 0.8333, 0.5, 0.1691], ["Ga", 0.0, 0.8333, 0.1691], ["Ga", 1.0, 0.3333, 0.1691], ["N", 0.0, 0.5, 0.183], ["N", 0.1667, 0.8333, 0.183], ["N", 0.0, 0.0, 0.183], ["N", 0.1667, 0.3333, 0.183], ["N", 0.3333, 0.6667, 0.183], ["N", 0.3333, 0.1667, 0.183], ["N", 0.5, 0.5, 0.183], ["N", 0.6667, 0.8333, 0.183], ["N", 0.5, 0.0, 0.183], ["N", 0.6667, 0.3333, 0.183], ["N", 0.8333, 0.6667, 0.183], ["N", 0.8333, 0.1667, 0.183], ["Ga", 0.0, 0.5, 0.2255], ["Ga", 0.1667, 0.8333, 0.2255], ["Ga", 0.0, 0.0, 0.2255], ["Ga", 0.1667, 0.3333, 0.2255], ["Ga", 0.3333, 0.6667, 0.2255], ["Ga", 0.3333, 0.1667, 0.2255], ["Ga", 0.5, 0.5, 0.2255], ["Ga", 0.6667, 0.8333, 0.2255], ["Ga", 0.5, 0.0, 0.2255], ["Ga", 0.6667, 0.3333, 0.2255], ["Ga", 0.8333, 0.6667, 0.2255], ["Ga", 0.8333, 0.1667, 0.2255], ["N", 0.1667, 0.6667, 0.2394], ["N", 0.3333, 1.0, 0.2394], ["N", 0.1667, 0.1667, 0.2394], ["N", 0.3333, 0.5, 0.2394], ["N", 0.5, 0.8333, 0.2394], ["N", 0.5, 0.3333, 0.2394], ["N", 0.6667, 0.6667, 0.2394], ["N", 0.8333, 1.0, 0.2394], ["N", 0.6667, 0.1667, 0.2394], ["N", 0.8333, 0.5, 0.2394], ["N", 0.0, 0.8333, 0.2394], ["N", 1.0, 0.3333, 0.2394], ["H", 0.3333, 1.0, 0.2615], ["H", 0.1667, 0.1667, 0.2615], ["H", 0.3333, 0.5, 0.2615], ["H", 0.5, 0.8333, 0.2615], ["H", 0.6667, 0.6667, 0.2615], ["H", 0.6667, 0.1667, 0.2615], ["H", 0.8333, 0.5, 0.2615], ["H", 0.0, 0.8333, 0.2615], ["H", 1.0, 0.3333, 0.2615], ["O", 0.3358, 0.6713, 0.6499], ["O", 0.4984, 0.5022, 0.6506], ["O", 0.2677, 0.7484, 0.8553], ["O", 0.3161, 0.1166, 0.7476], ["O", 0.3088, 0.8625, 0.9073], ["Zr", 0.6986, 0.4942, 0.6828], ["O", 0.1968, 0.21, 0.7037], ["O", 0.6125, 0.5989, 0.7026], ["O", 0.652, 0.8246, 0.9569], ["O", 0.7074, 0.4939, 0.912], ["O", 0.0515, 0.468, 0.7498], ["Lu", 0.9808, 0.8129, 0.7937], ["O", 0.959, 0.9571, 0.6493], ["O", 0.7996, 0.6552, 0.7739], ["Zr", 0.8809, 0.0513, 0.7824], ["O", 0.3509, 0.1911, 0.8069], ["Zr", 0.3166, 0.8771, 0.6791], ["Zr", 0.3234, 0.0102, 0.7879], ["Zr", 0.5301, 0.356, 0.9353], ["O", 0.855, 0.178, 0.8636], ["Zr", 0.6527, 0.1676, 0.6724], ["O", 0.2454, 0.51, 0.7993], ["O", 0.4779, 0.6277, 0.9017], ["O", 0.7087, 0.7749, 0.8672], ["O", 0.0588, 0.2383, 0.8039], ["O", 0.1683, 0.329, 0.9603], ["O", 0.1769, 0.8443, 0.9592], ["O", 0.6227, 0.5072, 0.8591], ["Zr", 0.4078, 0.9453, 0.863], ["Zr", 0.208, 0.1589, 0.8846], ["O", 0.5408, 0.0934, 0.7632], ["O", 0.2948, 0.3468, 0.7623], ["Zr", 0.491, 0.5897, 0.858], ["Zr", 0.0348, 0.4158, 0.7943], ["O", 0.3773, 0.3353, 0.9086], ["O", 0.4734, 0.9762, 0.9612], ["Zr", 0.3671, 0.0249, 0.9356], ["O", 0.4755, 0.3342, 0.6993], ["O", 0.1743, 0.9278, 0.6994], ["Lu", 0.6591, 0.1555, 0.808], ["O", 0.9058, 0.9325, 0.8148], ["O", 0.6623, 0.8313, 0.649], ["O", 0.6685, 0.3347, 0.6497], ["Zr", 0.8146, 0.9825, 0.6759], ["Zr", 0.6316, 0.4921, 0.7881], ["O", 0.7977, 0.0325, 0.91], ["O", 0.5406, 0.6183, 0.7561], ["O", 0.8486, 0.2063, 0.9613], ["O", 0.1664, 0.677, 0.7021], ["O", 0.0094, 0.3424, 0.6948], ["Zr", 0.7043, 0.1505, 0.8935], ["Zr", 0.1203, 0.0438, 0.7283], ["Lu", 0.9751, 0.1537, 0.9393], ["Zr", 0.5122, 0.2084, 0.7316], ["O", 0.7087, 0.3227, 0.7059], ["Zr", 0.2694, 0.3289, 0.8055], ["O", 0.0168, 0.5091, 0.6475], ["O", 0.4921, 0.7314, 0.8341], ["O", 0.8284, 0.794, 0.9132], ["Lu", 0.4502, 0.6852, 0.7904], ["O", 0.8683, 0.3513, 0.906], ["O", 0.3363, 0.5062, 0.6972], ["Lu", 0.5612, 0.9304, 0.7325], ["O", 0.3613, 0.773, 0.7587], ["O", 0.98, 0.1549, 0.742], ["Lu", 0.7604, 0.7633, 0.7361], ["O", 0.9279, 0.69, 0.847], ["O", 0.1658, 0.0195, 0.9173], ["O", 0.0603, 0.6249, 0.7913], ["Lu", 0.0291, 0.3697, 0.8776], ["Zr", 0.3005, 0.4571, 0.9292], ["Zr", 0.8602, 0.4832, 0.9374], ["O", 0.8447, 0.2449, 0.7772], ["O", 0.7489, 0.0319, 0.8167], ["Zr", 0.9068, 0.2739, 0.7301], ["O", 0.0335, 0.5347, 0.9604], ["Zr", 0.7977, 0.6502, 0.8807], ["O", 0.1826, 0.3597, 0.648], ["O", 0.3788, 0.185, 0.9611], ["O", 0.9303, 0.9197, 0.7029], ["Zr", 0.9893, 0.8051, 0.6752], ["O", 0.319, 0.6396, 0.9567], ["O", 0.1561, 0.8228, 0.6484], ["O", 0.4783, 0.0554, 0.702], ["O", 0.1885, 0.5365, 0.9058], ["O", 0.87, 0.6481, 0.7041], ["O", 0.0195, 0.4649, 0.8373], ["O", 0.689, 0.3708, 0.9629], ["O", 0.4858, 0.0045, 0.6489], ["Zr", 0.1959, 0.6858, 0.9309], ["O", 0.8728, 0.6669, 0.9619], ["Zr", 0.1493, 0.51, 0.6747], ["O", 0.1222, 0.2766, 0.9044], ["Zr", 0.3146, 0.309, 0.6697], ["O", 0.4487, 0.9872, 0.8169], ["O", 0.6975, 0.9046, 0.762], ["Zr", 0.9994, 0.8422, 0.9376], ["O", 0.9651, 0.9367, 0.7603], ["O", 0.4327, 0.8021, 0.6974], ["O", 0.4848, 0.5086, 0.8106], ["O", 0.339, 0.0911, 0.8678], ["O", 0.318, 0.1648, 0.647], ["Lu", 0.4976, 0.2849, 0.8465], ["Zr", 0.0958, 0.6795, 0.8345], ["O", 0.7457, 0.1013, 0.7048], ["Zr", 0.6514, 0.8255, 0.9153], ["O", 0.9835, 0.987, 0.9622], ["Zr", 0.8341, 0.984, 0.8513], ["O", 0.5695, 0.3926, 0.7512], ["O", 0.0288, 0.0576, 0.8647], ["O", 0.3193, 0.3515, 0.8519], ["O", 0.4741, 0.4803, 0.9583], ["O", 0.6527, 0.3517, 0.8106], ["O", 0.1747, 0.8833, 0.8167], ["O", 0.9964, 0.6683, 0.9123], ["O", 0.5413, 0.1816, 0.915], ["O", 0.6694, 0.8442, 0.7039], ["Zr", 0.4238, 0.4488, 0.7311], ["O", 0.6067, 0.1675, 0.8565], ["Zr", 0.1616, 0.687, 0.7474], ["Zr", 0.5088, 0.6853, 0.6777], ["O", 0.7957, 0.1313, 0.6492], ["O", 0.8225, 0.6471, 0.6499], ["O", 0.153, 0.8576, 0.7596], ["O", 0.563, 0.9374, 0.8866]]}, "definitions": "The barrier for holes is the channel's valence edge less the insulator's, and that for electrons is the insulator's conduction edge less the channel's. By our own rule, the glass's valence edge passes over one filled level for every 20 anions, which in oxides usually puts it 0.2 to 0.7 eV under the highest, and with nitrogen can put it further. Its conduction edge passes over up to as many empty levels that are spread over fewer than ten atoms.", "run_times": ["r²SCAN and HSE06 on the channel's crystal (4 atoms): 11 s on 16 vCPUs (Intel Xeon).", "melt, quench and vibrations of the glass with PET-MAD, 6 runs (87 atoms): 1,240 to 1,305 s each on 4 vCPUs (AMD EPYC).", "r²SCAN relaxation of the glass in the DFT code, 6 runs (87 atoms): 275 to 957 s each on 16 vCPUs (Intel Xeon).", "levels of the glass in the DFT code, once with HSE06 and twice with dielectric-dependent PBE0, 6 runs (87 atoms): 251 to 501 s each on 16 vCPUs (Intel Xeon).", "melt and quench of the insulator on the channel with PET-MAD, 10 runs (293 atoms): 653 to 1,608 s each on 16 vCPUs (AMD EPYC, Intel Xeon).", "r²SCAN relaxation of the stack in the DFT code, 10 runs (383 atoms): 479 to 1,152 s each on 16 vCPUs (Intel Xeon)."]}